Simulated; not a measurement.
{"material": "TiPt₈ on SiGe(001)", "family": "metallic compounds on silicon and germanium", "design": {"semiconductor": "SiGe", "face": "(001)", "contact": "TiPt8"}, "name": "TiPt₈ on SiGe(001)", "semiconductor": "SiGe", "semiconductor_face": "(001)", "contact": "TiPt8", "contact_structure": "relaxed from COD 1522696", "contact_space_group": "I4/mmm", "spin": "none, so any magnetic order is left out", "terminating_element": null, "segregated_element": null, "method": "Periodic cells of alternating semiconductor and contact, each with two interfaces and its own orientation of the contact, which takes the strain. The learned potential PET-MAD chose each cell's endings and arrangement. Our DFT code then relaxed all but the semiconductor's middle in r²SCAN (PAW, 480 eV). A barrier joins r²SCAN's Fermi level to the bulk's HSE06 band edges through the electrostatic potential in that middle, with spin–orbit coupling in the valence edge. It and the interface energy are means of the cell's two interfaces. The interface energy is against the bulk semiconductor and the strained contact, whose strain energy is the learned potential's, at the chemical potentials given, which are in the middle of any range that is left free, and against the pure element for any added atoms. That with no reservoir has each cell at the potentials that favour it least, of those that the two crystals allow. A relaxation has settled once its forces are under 0.12 eV/Å and the next step promises under 0.03 eV, or once they are under 0.35 eV/Å and two steps have gained under 0.03 eV.", "check_against_measurements": {"summary": "This method failed its comparison with measurements on such contacts. Against published barriers of 12 compound contacts on Si and Ge, half of them sputtered nitrides and most with one reading, it was 0.30 eV off (root mean square). The difference between two contacts was 0.36 eV off, which is worse than the 0.26 eV of predicting none, and had the right sign in only 7 of 18 pairs that differ by 0.2 eV or more. Three of the nitrides, including the worst miss, had an amorphous layer at the interface, which the calculation lacks, but it fails without them too. SiGe and interface energies are unchecked. So these values are this method's, and aren't known to be a real contact's.", "properties": {}}, "notes": ["every interface is clean and at 0 K; the search lets the outer 3 to 4 Å of each crystal mix, which for a reactive metal can take up most or all of the contact, as that may be only 11 Å thick", "the search is short and can miss the lowest arrangement, and the barriers have no image lowering or band bending", "the k-mesh is shifted to leave out the zone's centre, so states at a band's very edge aren't sampled; a negative barrier means that the Fermi level lies in the band, and its size is rough", "VASP supplied the band edges' small steps from the k-mesh to the true extrema, and the spin–orbit shift", "SiGe is an ordered crystal, which stands for the alloy with equal parts"], "caution": "Some of these results are doubtful; see the notes after them.", "electron_barrier_eV": 0.92, "hole_barrier_eV": 0.11, "hse06_band_gap_eV": 1.03, "interface_energy_J_per_m2": -1.77, "interface_energy_with_no_reservoir_J_per_m2": -1.46, "values_are": "means over the cells", "cells_without_a_result": 0, "barrier_standard_error_eV": 0.1, "barrier_standard_error_is": "from the 0.14 eV by which such a contact's cells usually scatter", "chemical_potentials_against_the_elements_eV": {"Si": 0.01, "Ge": 0.01, "Ti": -2.25, "Pt": -0.27}, "cells": [{"contact_face": "(100)", "contact_strains_percent": [0.3, -6.1], "area_angstrom2": 61.5, "formula": "Ge36Pt60Si43Ti6", "electron_barrier_eV": 0.87, "hole_barrier_eV": 0.17, "interface_energy_J_per_m2": -2.06, "k_mesh": [4, 4, 1], "largest_force_eV_per_angstrom": 0.112, "relaxation_settled": true, "thickest_mixed_layer_angstrom": 7.7, "contact_atoms": 66, "contact_atoms_over_3.6_angstrom_from_the_semiconductors": 16, "structure_from_the_learned_potential": {"lattice_angstrom": [[7.841, 0.0, 0.0], [0.0, 7.841, 0.0], [4.038, -3.813, 42.302]], "species": ["Ti", "Ti", "Pt", "Pt", "Pt", "Pt", "Si", "Si", "Pt", "Pt", "Pt", "Pt", "Si", "Pt", "Si", "Pt", "Pt", "Ge", "Si", "Ge", "Pt", "Pt", "Pt", "Pt", "Ge", "Pt", "Ge", "Si", "Si", "Si", "Si", "Ge", "Ge", "Ge", "Ge", "Si", "Si", "Si", "Si", "Ge", "Ge", "Ge", "Ge", "Si", "Si", "Si", "Si", "Ge", "Ge", "Ge", "Ge", "Si", "Si", "Si", "Si", "Ge", "Ge", "Ge", "Ge", "Si", "Si", "Si", "Si", "Ge", "Ge", "Ge", "Ge", "Si", "Si", "Si", "Si", "Ge", "Ge", "Ge", "Ge", "Si", "Si", "Si", "Si", "Ge", "Ge", "Ge", "Ge", "Si", "Si", "Ge", "Pt", "Pt", "Pt", "Pt", "Si", "Pt", "Ge", "Si", "Si", "Pt", "Pt", "Pt", "Pt", "Si", "Pt", "Si", "Si", "Ge", "Ge", "Pt", "Pt", "Pt", "Pt", "Pt", "Pt", "Ti", "Ti", "Si", "Si", "Pt", "Pt", "Pt", "Pt", "Pt", "Pt", "Pt", "Pt", "Pt", "Pt", "Pt", "Pt", "Ti", "Ti", "Pt", "Pt", "Pt", "Pt", "Pt", "Pt", "Pt", "Pt", "Pt", "Pt", "Pt", "Pt", "Pt", "Pt", "Pt", "Pt"], "cartesian_positions_angstrom": [[7.714, 0.208, -16.22], [3.771, 0.148, -16.223], [3.803, 5.466, -15.967], [7.729, 5.495, -15.961], [7.698, 2.754, -15.764], [3.753, 2.763, -15.739], [5.714, 1.761, -14.822], [1.785, 1.833, -14.709], [5.905, 7.02, -14.418], [5.757, 4.171, -14.331], [1.76, 4.252, -14.26], [1.196, 7.325, -13.993], [3.498, 6.149, -13.745], [3.68, 0.722, -13.619], [7.612, 5.416, -13.448], [6.282, 1.134, -12.589], [3.771, 4.247, -12.267], [6.113, 3.624, -11.953], [1.45, 3.853, -11.933], [0.475, 0.165, -11.62], [2.619, 6.822, -11.375], [5.378, 6.61, -11.228], [2.552, 1.841, -11.231], [0.043, 5.493, -10.854], [4.68, 1.01, -10.648], [7.772, 2.414, -10.555], [3.904, 5.053, -9.954], [1.705, 5.91, -9.144], [6.223, 5.911, -9.1], [1.699, 2.036, -9.031], [6.124, 1.928, -8.945], [1.93, 7.861, -7.695], [5.842, 3.931, -7.666], [1.917, 3.967, -7.634], [5.997, 7.802, -7.591], [3.89, 3.939, -6.26], [3.933, -0.008, -6.304], [-0.037, 3.924, -6.246], [0.062, -0.005, -6.195], [3.921, 5.881, -4.852], [3.921, 1.96, -4.852], [0.0, 5.881, -4.852], [0.0, 1.96, -4.852], [5.881, 1.96, -3.465], [5.881, 5.881, -3.465], [1.96, 1.96, -3.465], [1.96, 5.881, -3.465], [5.881, 3.921, -2.079], [5.881, 0.0, -2.079], [1.96, 3.921, -2.079], [1.96, 0.0, -2.079], [0.0, 0.0, -0.693], [0.0, 3.921, -0.693], [3.921, 0.0, -0.693], [3.921, 3.921, -0.693], [0.0, 1.96, 0.693], [0.0, 5.881, 0.693], [3.921, 1.96, 0.693], [3.921, 5.881, 0.693], [1.96, 5.881, 2.079], [1.96, 1.96, 2.079], [5.881, 5.881, 2.079], [5.881, 1.96, 2.079], [1.96, 0.0, 3.465], [1.96, 3.921, 3.465], [5.881, 0.0, 3.465], [5.881, 3.921, 3.465], [3.921, 3.921, 4.852], [3.921, 0.0, 4.852], [7.841, 3.921, 4.852], [7.841, 0.0, 4.852], [3.906, 5.876, 6.253], [3.909, 1.957, 6.237], [7.892, 5.882, 6.206], [7.839, 1.961, 6.289], [5.932, 5.908, 7.546], [5.831, 1.9, 7.667], [1.993, 1.982, 7.69], [1.946, 5.881, 7.688], [5.829, 3.945, 8.895], [5.779, 7.757, 9.051], [2.01, 0.03, 9.084], [1.958, 3.924, 9.136], [4.001, 4.741, 10.283], [7.687, 3.758, 10.42], [7.816, 7.724, 10.485], [3.895, 7.177, 10.563], [2.362, 1.379, 11.646], [0.143, 5.657, 11.933], [7.372, 1.853, 11.954], [4.755, 1.524, 12.062], [5.516, 3.881, 12.0], [5.45, 6.337, 12.254], [2.249, 6.739, 12.35], [1.342, 3.441, 12.506], [3.431, 3.028, 13.652], [5.706, 0.274, 13.972], [1.336, 0.523, 14.07], [7.57, 4.093, 14.162], [7.601, 6.598, 14.262], [3.666, 5.925, 14.244], [5.244, 4.065, 14.796], [1.913, 4.529, 15.064], [7.322, 1.845, 15.181], [3.476, 0.32, 15.264], [6.114, 5.862, 16.04], [4.962, 2.1, 16.164], [2.14, 2.54, 16.2], [1.244, 6.553, 16.224], [3.935, 7.074, 17.399], [7.814, 1.497, 17.528], [7.866, 4.2, 17.481], [3.887, 4.32, 17.552], [7.743, 6.984, 18.156], [3.852, 1.522, 18.249], [5.91, 5.554, 18.774], [1.917, 5.554, 18.749], [5.83, 2.978, 18.721], [1.996, 2.97, 18.87], [5.85, 0.349, 19.131], [1.94, 0.318, 19.118], [3.926, 4.294, 20.327], [7.811, 4.225, 20.313], [3.903, 6.886, 20.553], [7.834, 6.834, 20.6], [3.915, 1.669, 20.633], [7.822, 1.618, 20.548], [1.947, 0.33, 21.984], [5.873, 0.334, 21.981], [1.922, 2.94, 21.921], [5.89, 2.944, 21.916], [1.965, 5.581, 21.938], [5.85, 5.584, 21.93], [3.918, 1.639, 23.354], [7.826, 1.629, 23.339], [3.917, 6.886, 23.357], [7.826, 6.878, 23.372], [3.914, 4.263, 23.437], [7.816, 4.264, 23.438], [1.964, 0.333, 24.799], [5.868, 0.34, 24.815], [1.954, 2.954, 24.93], [5.869, 2.954, 24.968], [1.922, 5.563, 24.999], [5.865, 5.566, 25.022]]}, "structure_relaxed_in_r2scan": {"lattice_angstrom": [[7.841, 0.0, 0.0], [0.0, 7.841, 0.0], [4.013, -3.775, 42.38]], "species": ["Ti", "Ti", "Pt", "Pt", "Pt", "Pt", "Si", "Si", "Pt", "Pt", "Pt", "Pt", "Si", "Pt", "Si", "Pt", "Pt", "Ge", "Si", "Ge", "Pt", "Pt", "Pt", "Pt", "Ge", "Pt", "Ge", "Si", "Si", "Si", "Si", "Ge", "Ge", "Ge", "Ge", "Si", "Si", "Si", "Si", "Ge", "Ge", "Ge", "Ge", "Si", "Si", "Si", "Si", "Ge", "Ge", "Ge", "Ge", "Si", "Si", "Si", "Si", "Ge", "Ge", "Ge", "Ge", "Si", "Si", "Si", "Si", "Ge", "Ge", "Ge", "Ge", "Si", "Si", "Si", "Si", "Ge", "Ge", "Ge", "Ge", "Si", "Si", "Si", "Si", "Ge", "Ge", "Ge", "Ge", "Si", "Si", "Ge", "Pt", "Pt", "Pt", "Pt", "Si", "Pt", "Ge", "Si", "Si", "Pt", "Pt", "Pt", "Pt", "Si", "Pt", "Si", "Si", "Ge", "Ge", "Pt", "Pt", "Pt", "Pt", "Pt", "Pt", "Ti", "Ti", "Si", "Si", "Pt", "Pt", "Pt", "Pt", "Pt", "Pt", "Pt", "Pt", "Pt", "Pt", "Pt", "Pt", "Ti", "Ti", "Pt", "Pt", "Pt", "Pt", "Pt", "Pt", "Pt", "Pt", "Pt", "Pt", "Pt", "Pt", "Pt", "Pt", "Pt", "Pt"], "cartesian_positions_angstrom": [[7.748, 0.162, -16.342], [3.783, 0.038, -16.252], [3.785, 5.316, -16.202], [7.758, 5.434, -16.067], [7.694, 2.704, -15.737], [3.791, 2.664, -15.685], [5.764, 1.662, -14.795], [1.815, 1.706, -14.791], [6.06, 7.008, -14.513], [5.72, 4.198, -14.356], [1.761, 4.174, -14.266], [1.251, 7.198, -14.166], [3.691, 5.891, -13.945], [3.68, 0.437, -13.61], [7.634, 5.34, -13.541], [6.153, 0.976, -12.525], [3.746, 4.117, -12.335], [6.09, 3.549, -11.981], [1.423, 3.764, -11.955], [0.522, 0.056, -11.828], [2.536, 6.666, -10.984], [5.266, 6.414, -11.008], [2.462, 1.716, -11.335], [-0.04, 5.404, -11.072], [4.551, 0.861, -10.579], [7.7, 2.278, -10.604], [3.826, 4.704, -9.909], [1.353, 5.959, -9.04], [6.461, 5.967, -9.028], [1.621, 2.0, -9.077], [6.064, 1.919, -8.954], [1.897, 7.886, -7.674], [5.848, 3.979, -7.695], [1.928, 3.977, -7.707], [6.004, 7.832, -7.557], [3.897, 3.948, -6.275], [3.926, -0.017, -6.298], [-0.034, 3.908, -6.252], [0.052, 0.016, -6.156], [3.921, 5.881, -4.852], [3.921, 1.96, -4.852], [0.0, 5.881, -4.852], [0.0, 1.96, -4.852], [5.881, 1.96, -3.465], [5.881, 5.881, -3.465], [1.96, 1.96, -3.465], [1.96, 5.881, -3.465], [5.881, 3.921, -2.079], [5.881, 0.0, -2.079], [1.96, 3.921, -2.079], [1.96, 0.0, -2.079], [0.0, 0.0, -0.693], [0.0, 3.921, -0.693], [3.921, 0.0, -0.693], [3.921, 3.921, -0.693], [0.0, 1.96, 0.693], [0.0, 5.881, 0.693], [3.921, 1.96, 0.693], [3.921, 5.881, 0.693], [1.96, 5.881, 2.079], [1.96, 1.96, 2.079], [5.881, 5.881, 2.079], [5.881, 1.96, 2.079], [1.96, 0.0, 3.465], [1.96, 3.921, 3.465], [5.881, 0.0, 3.465], [5.881, 3.921, 3.465], [3.921, 3.921, 4.852], [3.921, 0.0, 4.852], [7.841, 3.921, 4.852], [7.841, 0.0, 4.852], [3.9, 5.885, 6.266], [3.917, 1.954, 6.231], [7.852, 5.888, 6.206], [7.842, 1.961, 6.284], [5.921, 5.952, 7.59], [5.843, 1.906, 7.661], [1.998, 1.97, 7.663], [1.904, 5.909, 7.656], [5.84, 3.946, 8.901], [5.813, 7.81, 9.092], [2.052, 0.042, 9.088], [1.949, 3.932, 9.062], [3.898, 4.904, 10.171], [7.773, 3.779, 10.444], [7.868, 7.745, 10.514], [3.934, 7.266, 10.603], [2.444, 1.435, 11.733], [0.215, 5.661, 12.01], [7.46, 1.894, 11.997], [4.844, 1.516, 12.056], [5.508, 3.779, 11.487], [5.524, 6.238, 12.179], [2.334, 6.78, 12.395], [1.429, 3.502, 12.544], [3.661, 3.276, 13.449], [5.689, 0.234, 13.966], [1.107, 0.595, 14.01], [7.774, 4.038, 14.307], [7.551, 6.544, 14.27], [3.855, 5.975, 14.15], [5.402, 4.004, 14.883], [2.038, 4.876, 15.119], [7.118, 1.838, 15.277], [3.243, 0.288, 15.2], [6.126, 5.859, 16.068], [4.698, 2.056, 16.106], [1.998, 2.774, 15.972], [1.144, 6.78, 16.248], [3.904, 7.067, 17.334], [7.858, 1.444, 17.54], [7.891, 4.211, 17.466], [3.898, 4.334, 17.528], [7.74, 6.957, 18.255], [3.871, 1.463, 18.263], [5.896, 5.54, 18.782], [1.926, 5.542, 18.742], [5.87, 2.945, 18.62], [2.028, 2.938, 18.762], [5.837, 0.328, 19.173], [1.948, 0.299, 19.184], [3.943, 4.248, 20.237], [7.824, 4.177, 20.237], [3.914, 6.84, 20.578], [7.831, 6.79, 20.652], [3.916, 1.635, 20.649], [7.823, 1.583, 20.558], [1.948, 0.29, 22.012], [5.866, 0.295, 22.016], [1.92, 2.909, 21.894], [5.899, 2.912, 21.892], [1.984, 5.548, 21.947], [5.843, 5.55, 21.955], [3.907, 1.613, 23.35], [7.829, 1.595, 23.316], [3.909, 6.854, 23.391], [7.826, 6.847, 23.403], [3.907, 4.236, 23.406], [7.831, 4.236, 23.411], [1.978, 0.307, 24.805], [5.832, 0.308, 24.801], [1.945, 2.949, 24.936], [5.865, 2.953, 24.911], [1.9, 5.557, 25.068], [5.896, 5.561, 25.068]]}}, {"contact_face": "(101)", "contact_strains_percent": [5.0, -4.9], "area_angstrom2": 76.9, "formula": "Ge45Pt70Si53Ti8", "electron_barrier_eV": 0.97, "hole_barrier_eV": 0.06, "interface_energy_J_per_m2": -1.48, "rough_electron_barriers_at_the_semiconductors_upper_and_lower_faces_from_the_field_in_its_middle_eV": [1.07, 0.88], "k_mesh": [4, 4, 1], "largest_force_eV_per_angstrom": 0.085, "relaxation_settled": true, "thickest_mixed_layer_angstrom": 6.5, "contact_atoms": 78, "contact_atoms_over_3.6_angstrom_from_the_semiconductors": 24, "structure_from_the_learned_potential": {"lattice_angstrom": [[3.921, 7.841, 0.0], [-7.841, 3.921, 0.0], [5.209, 1.07, 41.921]], "species": ["Ti", "Ti", "Pt", "Pt", "Pt", "Pt", "Si", "Si", "Si", "Pt", "Pt", "Si", "Pt", "Pt", "Si", "Ge", "Pt", "Pt", "Pt", "Ge", "Si", "Pt", "Pt", "Ge", "Pt", "Pt", "Ge", "Pt", "Ge", "Si", "Si", "Si", "Si", "Si", "Ge", "Ge", "Ge", "Ge", "Ge", "Si", "Si", "Si", "Si", "Si", "Ge", "Ge", "Ge", "Ge", "Ge", "Si", "Si", "Si", "Si", "Si", "Ge", "Ge", "Ge", "Ge", "Ge", "Si", "Si", "Si", "Si", "Si", "Ge", "Ge", "Ge", "Ge", "Ge", "Si", "Si", "Si", "Si", "Si", "Ge", "Ge", "Ge", "Ge", "Ge", "Si", "Si", "Si", "Si", "Si", "Ge", "Ge", "Ge", "Ge", "Ge", "Si", "Si", "Si", "Si", "Si", "Ge", "Ge", "Ge", "Ge", "Ge", "Si", "Si", "Ge", "Si", "Pt", "Pt", "Pt", "Ge", "Si", "Pt", "Pt", "Si", "Ge", "Si", "Pt", "Si", "Pt", "Pt", "Pt", "Ge", "Pt", "Pt", "Si", "Ge", "Pt", "Ti", "Si", "Si", "Pt", "Si", "Pt", "Pt", "Pt", "Ti", "Si", "Pt", "Pt", "Pt", "Pt", "Pt", "Pt", "Ti", "Ti", "Pt", "Pt", "Pt", "Pt", "Pt", "Pt", "Pt", "Pt", "Pt", "Pt", "Pt", "Pt", "Pt", "Pt", "Pt", "Pt", "Ti", "Ti", "Pt", "Pt", "Pt", "Pt", "Pt", "Pt", "Pt", "Pt", "Pt", "Pt", "Pt", "Pt", "Pt", "Pt", "Pt", "Pt"], "cartesian_positions_angstrom": [[0.344, 3.605, -15.423], [-1.527, 9.51, -15.373], [-0.836, 1.178, -15.393], [-4.177, 4.003, -15.068], [-3.025, 6.99, -15.156], [1.726, 6.062, -14.838], [-1.763, 5.354, -14.14], [-5.246, 5.926, -14.294], [-4.102, 8.94, -14.095], [-0.373, 7.494, -13.85], [-7.549, 3.381, -13.703], [1.836, 8.278, -13.552], [-1.944, 3.079, -13.764], [0.657, 2.35, -13.016], [-5.202, 3.38, -13.032], [1.337, 4.764, -12.68], [-2.143, 9.088, -12.617], [-4.416, 7.26, -12.51], [-1.961, 6.232, -11.854], [-2.876, 3.994, -11.678], [0.1, 7.879, -11.458], [-1.616, 1.572, -11.396], [-5.288, 4.877, -11.202], [-3.709, 11.624, -11.225], [0.306, 5.627, -10.542], [-4.219, 2.175, -10.524], [0.191, 3.049, -10.427], [-3.951, 9.32, -10.397], [-3.817, 6.828, -10.049], [-1.642, 5.972, -9.13], [-2.307, 1.933, -9.111], [-2.082, 9.765, -9.061], [-5.933, 5.9, -9.012], [2.058, 5.804, -9.001], [-1.984, 3.95, -7.754], [1.953, 7.834, -7.676], [-5.954, 3.901, -7.646], [-1.871, 7.857, -7.605], [1.994, 3.919, -7.527], [0.05, 7.845, -6.225], [-3.935, 3.932, -6.301], [-3.854, 7.822, -6.228], [-0.038, 0.018, -6.243], [-0.043, 3.912, -6.267], [-3.921, 1.96, -4.852], [-3.921, 5.881, -4.852], [-3.921, 9.802, -4.852], [0.0, 1.96, -4.852], [0.0, 5.881, -4.852], [1.96, 5.881, -3.465], [-1.96, 1.96, -3.465], [-1.96, 5.881, -3.465], [-1.96, 9.802, -3.465], [-5.881, 5.881, -3.465], [1.96, 7.841, -2.079], [-1.96, 3.921, -2.079], [-1.96, 7.841, -2.079], [-5.881, 3.921, -2.079], [1.96, 3.921, -2.079], [-3.921, 7.841, -0.693], [0.0, 0.0, -0.693], [0.0, 3.921, -0.693], [0.0, 7.841, -0.693], [-3.921, 3.921, -0.693], [-3.921, 9.802, 0.693], [0.0, 1.96, 0.693], [0.0, 5.881, 0.693], [-3.921, 1.96, 0.693], [-3.921, 5.881, 0.693], [-1.96, 5.881, 2.079], [-1.96, 9.802, 2.079], [-5.881, 5.881, 2.079], [1.96, 5.881, 2.079], [-1.96, 1.96, 2.079], [-1.96, 7.841, 3.465], [-5.881, 3.921, 3.465], [1.96, 3.921, 3.465], [1.96, 7.841, 3.465], [-1.96, 3.921, 3.465], [0.0, 3.921, 4.852], [0.0, 7.841, 4.852], [-3.921, 3.921, 4.852], [-3.921, 7.841, 4.852], [0.0, 0.0, 4.852], [-0.018, 5.873, 6.265], [-3.923, 1.924, 6.214], [-3.984, 5.923, 6.237], [-3.842, 9.801, 6.24], [0.01, 1.959, 6.281], [2.026, 5.846, 7.571], [-1.988, 1.953, 7.617], [-2.041, 5.909, 7.632], [-1.892, 9.799, 7.697], [-5.895, 5.888, 7.752], [-2.59, 3.915, 8.861], [2.054, 7.787, 8.92], [-5.185, 3.904, 9.019], [-1.954, 7.838, 9.107], [1.918, 4.012, 9.115], [0.121, 7.566, 10.363], [0.335, 5.113, 10.74], [-4.066, 11.467, 10.815], [-3.936, 7.828, 10.572], [-1.871, 4.042, 11.137], [-5.517, 3.731, 11.485], [2.806, 5.517, 11.97], [-3.643, 5.614, 11.674], [-1.074, 1.822, 11.707], [0.416, 9.372, 11.954], [0.353, 3.587, 12.578], [-6.503, 5.344, 12.797], [1.772, 7.632, 13.061], [-1.583, 9.715, 13.1], [-3.0, 7.862, 13.445], [-5.422, 7.649, 13.603], [-1.945, 4.947, 13.726], [-4.511, 5.617, 14.197], [-0.628, 1.426, 14.242], [-2.79, 2.712, 14.345], [1.288, 5.63, 14.434], [-6.381, 3.581, 14.553], [-4.065, 9.7, 14.672], [-0.842, 6.768, 14.919], [-1.437, 9.029, 15.617], [-3.388, 7.342, 16.095], [-4.418, 4.698, 16.407], [0.368, 4.391, 16.341], [-6.598, 6.058, 16.295], [-1.25, 1.674, 16.486], [-1.963, 5.201, 16.662], [-3.379, 2.617, 16.865], [-5.116, 9.125, 16.775], [-3.637, 11.285, 16.98], [-0.56, 8.001, 17.657], [-5.458, 3.804, 18.302], [0.424, 5.791, 18.22], [-4.218, 6.339, 18.196], [1.821, 8.1, 18.13], [-0.736, 3.149, 18.232], [-2.833, 9.088, 18.203], [-2.945, 4.206, 19.497], [2.834, 6.094, 19.599], [-0.357, 9.495, 19.498], [1.622, 3.615, 19.506], [-1.768, 6.752, 19.433], [0.196, 0.809, 19.456], [-5.177, 5.257, 20.645], [0.723, 7.237, 20.642], [-1.871, 2.082, 20.624], [-3.83, 7.949, 20.669], [-2.608, 10.45, 20.714], [-0.624, 4.559, 20.664], [-3.997, 3.156, 21.858], [1.876, 5.092, 21.874], [-2.765, 5.617, 21.816], [3.11, 7.604, 21.875], [0.496, 2.397, 21.925], [-1.435, 8.333, 21.906], [-1.62, 3.514, 23.023], [-3.592, 9.401, 23.068], [1.01, 8.816, 23.052], [-4.895, 6.787, 23.035], [-0.352, 6.029, 23.037], [-6.248, 4.086, 23.109], [-3.777, 4.579, 24.231], [2.108, 6.552, 24.225], [-0.54, 1.352, 24.324], [-2.476, 7.24, 24.187], [-1.238, 9.787, 24.322], [0.747, 3.818, 24.297], [-2.685, 2.457, 25.486], [-4.614, 8.3, 25.366], [-1.359, 4.907, 25.479], [-3.339, 10.821, 25.671], [-5.987, 5.557, 25.594], [-0.137, 7.567, 25.406]]}, "structure_relaxed_in_r2scan": {"lattice_angstrom": [[3.921, 7.841, 0.0], [-7.841, 3.921, 0.0], [5.201, 1.099, 41.866]], "species": ["Ti", "Ti", "Pt", "Pt", "Pt", "Pt", "Si", "Si", "Si", "Pt", "Pt", "Si", "Pt", "Pt", "Si", "Ge", "Pt", "Pt", "Pt", "Ge", "Si", "Pt", "Pt", "Ge", "Pt", "Pt", "Ge", "Pt", "Ge", "Si", "Si", "Si", "Si", "Si", "Ge", "Ge", "Ge", "Ge", "Ge", "Si", "Si", "Si", "Si", "Si", "Ge", "Ge", "Ge", "Ge", "Ge", "Si", "Si", "Si", "Si", "Si", "Ge", "Ge", "Ge", "Ge", "Ge", "Si", "Si", "Si", "Si", "Si", "Ge", "Ge", "Ge", "Ge", "Ge", "Si", "Si", "Si", "Si", "Si", "Ge", "Ge", "Ge", "Ge", "Ge", "Si", "Si", "Si", "Si", "Si", "Ge", "Ge", "Ge", "Ge", "Ge", "Si", "Si", "Si", "Si", "Si", "Ge", "Ge", "Ge", "Ge", "Ge", "Si", "Si", "Ge", "Si", "Pt", "Pt", "Pt", "Ge", "Si", "Pt", "Pt", "Si", "Ge", "Si", "Pt", "Si", "Pt", "Pt", "Pt", "Ge", "Pt", "Pt", "Si", "Ge", "Pt", "Ti", "Si", "Si", "Pt", "Si", "Pt", "Pt", "Pt", "Ti", "Si", "Pt", "Pt", "Pt", "Pt", "Pt", "Pt", "Ti", "Ti", "Pt", "Pt", "Pt", "Pt", "Pt", "Pt", "Pt", "Pt", "Pt", "Pt", "Pt", "Pt", "Pt", "Pt", "Pt", "Pt", "Ti", "Ti", "Pt", "Pt", "Pt", "Pt", "Pt", "Pt", "Pt", "Pt", "Pt", "Pt", "Pt", "Pt", "Pt", "Pt", "Pt", "Pt"], "cartesian_positions_angstrom": [[0.362, 3.574, -15.419], [-1.535, 9.505, -15.384], [-0.849, 1.172, -15.386], [-4.175, 4.045, -15.078], [-3.044, 6.988, -15.199], [1.699, 6.052, -14.829], [-1.787, 5.385, -14.08], [-5.262, 5.957, -14.296], [-4.108, 8.934, -14.106], [-0.404, 7.508, -13.837], [-7.561, 3.352, -13.713], [1.826, 8.272, -13.548], [-1.937, 3.109, -13.758], [0.653, 2.408, -13.008], [-5.228, 3.41, -13.055], [1.348, 4.8, -12.65], [-2.16, 9.113, -12.593], [-4.416, 7.266, -12.511], [-1.989, 6.242, -11.787], [-2.89, 3.978, -11.654], [0.077, 7.875, -11.463], [-1.595, 1.56, -11.433], [-5.27, 4.902, -11.221], [-3.68, 11.647, -11.24], [0.319, 5.656, -10.519], [-4.215, 2.137, -10.478], [0.155, 3.043, -10.401], [-3.952, 9.356, -10.371], [-3.825, 6.855, -10.02], [-1.61, 5.952, -9.106], [-2.271, 1.93, -9.109], [-2.093, 9.75, -9.015], [-5.929, 5.882, -9.012], [2.055, 5.822, -8.975], [-1.992, 3.941, -7.752], [1.966, 7.846, -7.668], [-5.934, 3.9, -7.628], [-1.876, 7.836, -7.59], [1.99, 3.912, -7.53], [0.056, 7.842, -6.217], [-3.929, 3.93, -6.279], [-3.864, 7.824, -6.218], [-0.028, 0.014, -6.233], [-0.045, 3.909, -6.257], [-3.921, 1.96, -4.852], [-3.921, 5.881, -4.852], [-3.921, 9.802, -4.852], [0.0, 1.96, -4.852], [0.0, 5.881, -4.852], [1.96, 5.881, -3.465], [-1.96, 1.96, -3.465], [-1.96, 5.881, -3.465], [-1.96, 9.802, -3.465], [-5.881, 5.881, -3.465], [1.96, 7.841, -2.079], [-1.96, 3.921, -2.079], [-1.96, 7.841, -2.079], [-5.881, 3.921, -2.079], [1.96, 3.921, -2.079], [-3.921, 7.841, -0.693], [0.0, 0.0, -0.693], [0.0, 3.921, -0.693], [0.0, 7.841, -0.693], [-3.921, 3.921, -0.693], [-3.921, 9.802, 0.693], [0.0, 1.96, 0.693], [0.0, 5.881, 0.693], [-3.921, 1.96, 0.693], [-3.921, 5.881, 0.693], [-1.96, 5.881, 2.079], [-1.96, 9.802, 2.079], [-5.881, 5.881, 2.079], [1.96, 5.881, 2.079], [-1.96, 1.96, 2.079], [-1.96, 7.841, 3.465], [-5.881, 3.921, 3.465], [1.96, 3.921, 3.465], [1.96, 7.841, 3.465], [-1.96, 3.921, 3.465], [0.0, 3.921, 4.852], [0.0, 7.841, 4.852], [-3.921, 3.921, 4.852], [-3.921, 7.841, 4.852], [0.0, 0.0, 4.852], [-0.014, 5.873, 6.263], [-3.93, 1.923, 6.212], [-3.984, 5.922, 6.239], [-3.848, 9.801, 6.238], [0.012, 1.96, 6.274], [2.028, 5.842, 7.573], [-1.985, 1.963, 7.6], [-2.032, 5.9, 7.617], [-1.903, 9.802, 7.69], [-5.9, 5.874, 7.747], [-2.608, 3.915, 8.849], [2.054, 7.801, 8.91], [-5.171, 3.896, 8.999], [-1.962, 7.827, 9.089], [1.916, 3.997, 9.119], [0.107, 7.516, 10.34], [0.345, 5.073, 10.75], [-4.09, 11.49, 10.799], [-3.911, 7.796, 10.567], [-1.837, 4.016, 11.123], [-5.58, 3.725, 11.483], [2.803, 5.5, 11.921], [-3.612, 5.571, 11.68], [-1.07, 1.842, 11.743], [0.409, 9.322, 11.873], [0.333, 3.61, 12.66], [-6.499, 5.355, 12.858], [1.773, 7.626, 13.008], [-1.506, 9.741, 13.117], [-2.947, 7.892, 13.433], [-5.384, 7.698, 13.583], [-2.021, 4.921, 13.728], [-4.533, 5.661, 14.242], [-0.656, 1.388, 14.259], [-2.828, 2.659, 14.383], [1.338, 5.668, 14.472], [-6.382, 3.577, 14.576], [-4.041, 9.684, 14.715], [-0.854, 6.736, 14.864], [-1.393, 9.019, 15.614], [-3.343, 7.329, 16.102], [-4.414, 4.68, 16.399], [0.378, 4.387, 16.331], [-6.598, 6.044, 16.362], [-1.237, 1.685, 16.488], [-1.95, 5.161, 16.622], [-3.367, 2.608, 16.904], [-5.121, 9.075, 16.807], [-3.68, 11.254, 16.991], [-0.557, 7.998, 17.654], [-5.47, 3.806, 18.291], [0.408, 5.81, 18.2], [-4.188, 6.326, 18.178], [1.819, 8.142, 18.166], [-0.738, 3.172, 18.228], [-2.798, 9.126, 18.192], [-2.949, 4.234, 19.521], [2.841, 6.102, 19.597], [-0.35, 9.508, 19.507], [1.646, 3.634, 19.468], [-1.773, 6.768, 19.44], [0.205, 0.84, 19.452], [-5.168, 5.272, 20.62], [0.731, 7.238, 20.613], [-1.872, 2.113, 20.615], [-3.82, 7.97, 20.659], [-2.602, 10.467, 20.689], [-0.615, 4.572, 20.659], [-3.999, 3.16, 21.852], [1.879, 5.086, 21.838], [-2.763, 5.631, 21.8], [3.114, 7.629, 21.843], [0.492, 2.413, 21.894], [-1.435, 8.35, 21.883], [-1.624, 3.537, 22.991], [-3.585, 9.421, 23.02], [1.002, 8.825, 23.014], [-4.916, 6.792, 23.014], [-0.354, 6.037, 23.004], [-6.26, 4.095, 23.086], [-3.796, 4.599, 24.193], [2.114, 6.581, 24.164], [-0.558, 1.364, 24.287], [-2.498, 7.254, 24.15], [-1.254, 9.799, 24.306], [0.738, 3.827, 24.276], [-2.696, 2.494, 25.43], [-4.621, 8.338, 25.304], [-1.379, 4.922, 25.444], [-3.359, 10.82, 25.649], [-6.007, 5.555, 25.582], [-0.149, 7.552, 25.334]]}}], "notes_on_the_results": {"notes": ["at hole barriers under 0.13 eV the Fermi level is inside r²SCAN's own valence band, whose holes may hold the barrier up", "in all of its cells the two crystals have mixed, so the interface isn't abrupt: the barrier there is that of the mixed layer found, and not of the contact's own crystal and face, and the interface energy includes the heat of that reaction, as far as this thin cell and short search let it go", "the search could add or remove atoms at the chemical potentials given, as if from a reservoir, and the interface energy includes what that gained; had the two crystals been their only source, with pure elements left over, the same cells would give −1.46 J/m², or less if those elements reacted in turn"]}, "run_times": ["structure search with the learned potential PET-MAD, 5 runs (141 to 221 atoms): 924 to 1,806 s each on 16 vCPUs (AMD EPYC).", "r²SCAN relaxation in our DFT code, 2 runs (145 to 176 atoms): 331 to 530 s each on 16 vCPUs (AMD EPYC, Intel Xeon).", "r²SCAN single point in our DFT code (145 atoms): 817 s on 16 vCPUs (AMD EPYC).", "r²SCAN single point in our DFT code (176 atoms): 180 s on 60 vCPUs (AMD EPYC)."]}